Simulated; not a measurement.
{"title": "HF splitting its H–F bond, from starts over Ga and O, on fluorinated β-Ga₂O₃(010), with 2.9 terminal F and 8.7 bridging F per nm²", "sort": "an etchant's dissociation", "process": "chemical etching, by neutral molecules or atoms in a vacuum, with no ions, light or solvent", "equation": "the surface + HF(g) → F (on 1 Ga) + H (on 1 O)", "notation": "A star marks an atom that is bound to the rest of the solid, a dot a dangling bond, and (g) one molecule or atom in the gas.", "surface": "fluorinated β-Ga₂O₃(010), with 2.9 terminal F and 8.7 bridging F per nm².", "molecules": ["HF, hydrogen fluoride"], "series": [{"series": "A molecule parts over two of the surface's atoms (the proton's relay: none; the surface: fluorinated β-Ga₂O₃(010), with 2.9 terminal F and 8.7 bridging F per nm²; the atoms to which its halves are drawn: Ga and O)", "what_changes": "the etchant", "here": "HF"}, {"series": "A molecule parts over two of the surface's atoms (the etchant: HF; the proton's relay: none; the atoms to which its halves are drawn: a cation and O)", "what_changes": "the surface and its site", "here": "fluorinated β-Ga₂O₃(010), with 2.9 terminal F and 8.7 bridging F per nm²; Ga and O"}], "method": {"slab": "The slab was cut from the bulk crystal, with 6 planes, of which the lowest 2 are held. Some of the top layer's O were each exchanged for two F, at places that were sought with the learned potential PET-MAD and ranked in r²SCAN+rVV10. Its back has the same ending, which is held too. For this record DFT relaxed all but the 48 held atoms of the slab's 136 (Ga₄₈O₅₆F₃₂), in a periodic cell of 11.59 by 12.21 Å at 104° (1.37 nm²) that is 25 Å high. The cell's sides and the held atoms' places were set beforehand, with our DFT code, another plane-wave PAW code.", "dft": "Plane-wave PAW DFT in VASP 6.6.1, with a cutoff of 500 eV, the Γ point alone, Gaussian smearing of 0.01 eV and a dipole correction. Each gas is one molecule in a box, at the same cutoff. The PAW datasets are VASP's F_GW_new, Ga_d, H_GW and O_GW_new, whose projectors are applied in real space on slabs. Structures were converged on r²SCAN+rVV10's own forces, to 0.03 eV/Å unless a doubt says otherwise, by our optimiser, in which a learned potential only chooses the next point. Each energy is then a single point from a fresh start, with its total moment held at a whole number. Where a closed shell on a slab had orbitals that polarise easily, or a narrow gap, a start with opposed moments was tried too, and a triplet if that won, if the gap was narrow or, in r²SCAN+rVV10, if one atom had filled and empty levels close together. A molecule with a small gap was tried at other total moments. Other methods began from r²SCAN+rVV10's moments, and on a slab kept an open shell's total. The lowest state is given, and that search can miss a lower one. The values in HSE06-D3(BJ), rev-vdW-DF2 and RPBE are such single points on r²SCAN+rVV10's structures, and not those methods' own minima or saddles. RPBE has no dispersion term, so can put a state that dispersion binds, as it does a large adsorbed molecule, far too high. Short launches in RPBE start each run, seed its spins, and print the charges of r²SCAN+rVV10's orbitals, which they then hold still. Their energies and forces, of which VASP can warn, aren't used. HSE06's exact exchange is on VASP's coarser grid (PRECFOCK = Fast), which by an estimate puts about 1% of such cases off by 0.02 to 0.05 eV, or over 10% of a small value.", "search": "Paths were searched with the potential PET-MAD (PET-MAD-S 1.6, learned from r²SCAN without spin), with D3(BJ) added. From 3 choices of reacting atoms it relaxed 97 poses with the bonds half made, tried to climb from 3 of them to saddles, and drove the bonds from 10 other starts, and found 9 paths, repeats included. The choices were of these sorts: over two bonded atoms; over two atoms that aren't bonded. 4 of the lowest paths were then tried in DFT. The record gives one that runs downhill from the gas if there is one, and otherwise the lowest, preferring those without side reactions. Each saddle has a negative curvature in DFT, and was followed down on both sides. A lower path, or another reaction altogether, may exist. Any barrier between the gas and the path's start wasn't searched for in DFT. Beside those counts, a second search from 23 new starts, with another learned potential, offered DFT two further paths. The path that is given came from it.", "zero_point_terms": "They are harmonic, from the vibrations of 10 atoms at and around the reacting bonds, with all the others held. DFT's are from central differences of 0.03 Å, which soften the turning of an X–H, so that a free H₂'s or HF's reads up to about 200i cm⁻¹. "}, "known_errors": ["This sort of step hasn't been checked against measurements. Where 17 saddles from the same search were set against experiments, mostly for small molecules on silicon and metals, r²SCAN+rVV10's energy from the gas was off by 0.38 eV on average (70% of their mean size), and too low in 16. These checks, and any counts of repeated searches, are from calculations in our DFT code, another code. The quickest 26 of 28 steps that were searched afresh in both codes had the same sort of outcome, though in one a search found only a part of the path. Their r²SCAN+rVV10 barriers and other energies differed by a mean 0.018 eV (under 2%), and by at most 0.05 eV but for two reaction energies (0.13 and 0.28 eV), whose searches probably found different products. The other 2 weren't compared.", "In a random 44 steps with a whole barrier, a harder search from another seed moved that by a mean 0.04 eV (3%), and lowered no highest saddle by over 0.05 eV, but in two it found only a barrier 0.3 or 0.5 eV (5 or 48%) higher. Of eight with a partial or stray path, it lowered one by 1.05 eV (75% of those barriers' mean). Of 11 with no barrier, it gave a saddle in one. ", "Energies are electronic ones, extrapolated to no smearing, with no zero-point, thermal or entropy terms and no spin–orbit coupling. They hold for this slab and coverage, and the slab's size wasn't varied for this case."], "doubts": ["Some of these results are doubtful; see the notes after them."], "reacting_bonds": {"mechanism_searched": "The molecule's F is drawn towards Ga, but may end elsewhere. Its H is drawn towards O, but may end elsewhere.", "site_and_mechanism": "over two bonded atoms", "bonds_to_break": ["F137–H138"], "pairs_that_the_search_drew_together": ["Ga117–F137", "O115–H138"]}, "outcome": "One saddle was found on the path.", "values": [{"quantity": "barrier", "definition": "The energy of the saddle less that of the adsorbed complex. The path itself starts 0.51 eV above the latter, and no barrier between those two was calculated.", "eV": {"r²SCAN+rVV10": 1.04, "HSE06-D3(BJ)": 1.07, "rev-vdW-DF2": 1.0, "RPBE": 1.06}, "agreement": "The slab's 3 methods with dispersion span 0.07 eV, or 7% of r²SCAN+rVV10's value.", "zero_point_term_to_add_eV": {"r²SCAN+rVV10": -0.07}}, {"quantity": "saddle's energy from the gas", "definition": "The energy of the saddle less that of the reactants apart. It's negative where the saddle lies below the gas's level.", "eV": {"r²SCAN+rVV10": -0.35, "HSE06-D3(BJ)": -0.11, "rev-vdW-DF2": -0.17, "RPBE": 0.34}, "agreement": "The slab's 3 methods with dispersion agree on the sign, and span 0.24 eV, or 69% of r²SCAN+rVV10's value. RPBE, without dispersion, has the opposite sign to r²SCAN+rVV10.", "zero_point_term_to_add_eV": {"r²SCAN+rVV10": 0.01}}, {"quantity": "reverse barrier", "definition": "The energy of the saddle less that of the path's end.", "eV": {"r²SCAN+rVV10": 0.25, "HSE06-D3(BJ)": 0.27, "rev-vdW-DF2": 0.22, "RPBE": 0.28}, "agreement": "The slab's 3 methods with dispersion span 0.05 eV, or 20% of r²SCAN+rVV10's value.", "zero_point_term_to_add_eV": {"r²SCAN+rVV10": -0.11}}, {"quantity": "adsorption energy", "definition": "The energy of the adsorbed complex less that of the reactants apart. It's negative where the gas binds, before it reacts. Only places near the reacting sites were searched.", "eV": {"r²SCAN+rVV10": -1.39, "HSE06-D3(BJ)": -1.18, "rev-vdW-DF2": -1.16, "RPBE": -0.71}, "agreement": "The slab's 3 methods with dispersion agree on the sign, and span 0.23 eV, or 17% of r²SCAN+rVV10's value. RPBE, without dispersion, has the same sign as r²SCAN+rVV10.", "zero_point_term_to_add_eV": {"r²SCAN+rVV10": 0.07}}, {"quantity": "reaction energy", "definition": "The energy of the path's end less that of the reactants apart. It's negative where the step releases energy. The product is the minimum in which this path ends, and may not be the lowest.", "eV": {"r²SCAN+rVV10": -0.6, "HSE06-D3(BJ)": -0.38, "rev-vdW-DF2": -0.39, "RPBE": 0.07}, "agreement": "The slab's 3 methods with dispersion agree on the sign, and span 0.22 eV, or 37% of r²SCAN+rVV10's value. RPBE, without dispersion, has the opposite sign to r²SCAN+rVV10.", "zero_point_term_to_add_eV": {"r²SCAN+rVV10": 0.12}}, {"quantity": "reaction energy to the lowest product found", "definition": "The energy of the same bond's splitting, to the lowest product of a separate search over sites and conformers, which a learned potential proposed and DFT relaxed. No path to that product was calculated. This case's series take this value. Its route or site: over two bonded atoms. In it O116 is bonded to H138, Ga118, Ga99 and Ga125; Ga125 is bonded to F137, O102, F109, F129, F131 and O116; F137 is bonded to Ga125; H138 is bonded to O116.", "eV": {"r²SCAN+rVV10": -0.96, "HSE06-D3(BJ)": -0.79, "rev-vdW-DF2": -0.73, "RPBE": -0.32}, "agreement": "The slab's 3 methods with dispersion agree on the sign, and span 0.23 eV, or 24% of r²SCAN+rVV10's value. RPBE, without dispersion, has the same sign as r²SCAN+rVV10."}], "rate_constants": {"about": "log₁₀ of rates in s⁻¹ over one saddle at one site, by harmonic transition-state theory. Each takes its method's energies, and r²SCAN+rVV10's quantum vibrations of the atoms that the zero-point terms cover, with those under 50 cm⁻¹ raised to that. The spread is that of the methods with dispersion. It isn't the whole error, since tunnelling, other paths, anharmonic motion and the other atoms' entropy are left out. None is given where a barrier is too low for the theory, or from a molecule that the method binds by under 3kT. They haven't been checked against measurements, and aren't rates of growth or etching.", "tables": [{"of": "From the gas over the saddle. It's for a free site and an ideal gas at 1 Torr, and holds while adsorbed molecules mostly desorb again. None is given where they would mostly fill the site.", "rates": [{"celsius": 600, "log10_per_second": {"r²SCAN+rVV10": 4.4, "HSE06-D3(BJ)": 3.0, "rev-vdW-DF2": 3.3, "RPBE": 0.4}, "spread_in_decades": 1.4}]}, {"of": "From the adsorbed complex over the saddle. The molecule can desorb instead, so this doesn't rank gases by how readily they react.", "rates": [{"celsius": 25, "log10_per_second": {"r²SCAN+rVV10": -3.7, "HSE06-D3(BJ)": -4.4, "rev-vdW-DF2": -3.0, "RPBE": -4.0}, "spread_in_decades": 1.4}, {"celsius": 250, "log10_per_second": {"r²SCAN+rVV10": 3.5, "HSE06-D3(BJ)": 3.1, "rev-vdW-DF2": 3.9, "RPBE": 3.3}, "spread_in_decades": 0.8}, {"celsius": 600, "log10_per_second": {"r²SCAN+rVV10": 7.4, "HSE06-D3(BJ)": 7.2, "rev-vdW-DF2": 7.6, "RPBE": 7.3}, "spread_in_decades": 0.4}]}, {"of": "Backwards from the path's end over the saddle.", "rates": [{"celsius": 25, "log10_per_second": {"r²SCAN+rVV10": 10.0, "HSE06-D3(BJ)": 9.6, "rev-vdW-DF2": 10.4, "RPBE": 9.5}, "spread_in_decades": 0.8}, {"celsius": 250, "log10_per_second": {"r²SCAN+rVV10": 11.0, "HSE06-D3(BJ)": 10.8, "rev-vdW-DF2": 11.3, "RPBE": 10.8}, "spread_in_decades": 0.5}, {"celsius": 600, "log10_per_second": {"r²SCAN+rVV10": 11.6, "HSE06-D3(BJ)": 11.5, "rev-vdW-DF2": 11.8, "RPBE": 11.5}, "spread_in_decades": 0.3}]}]}, "states": {"about": "All of these are r²SCAN+rVV10's, unless a key names another method. An atom's number is its place in the cell, and a bonded neighbour is any atom within about 1.3 times the sum of the covalent radii, which at a saddle can be a mere contact. Energies count from the surface before the step, with any arriving gas far away. An imaginary wavenumber is from DFT's curvature along a direction that the optimiser's model gave, so its size is roughly a lower limit. Stiff vibrations are the harmonic ones above 1300 cm⁻¹, of the atoms around the reacting bonds alone. A slab's gap and edges are those of the whole thin slab at its k-points, surface states and underside included, so they aren't the material's own. Where a molecule has no bound empty level, its LUMO is a state of its box. The dipole is the whole cell's, and is positive where its positive end is on top. Bader's charges are from VASP's smooth valence density, in basins that critic2 found, and in tests lay up to 0.23 e from those of our DFT code (about 6% of Si's, and 10% of H's). ", "in_order": [{"state": "the surface before the step", "is": "a minimum", "bonded_neighbours_Å": {"O115": "Ga117 1.87, Ga126 1.87, Ga100 1.93", "Ga117": "F133 1.75, F121 1.99, O89 1.87, O115 1.87, O108 2.05"}, "bader_charges_e": {"O115": -1.27, "Ga117": 2.03}, "gap_eV": {"r²SCAN+rVV10": 3.27, "HSE06-D3(BJ)": 4.51}, "band_edges_from_the_vacuum_eV": {"r²SCAN+rVV10": {"highest_filled": -8.95, "lowest_empty": -5.68}, "HSE06-D3(BJ)": {"highest_filled": -9.85, "lowest_empty": -5.34}}, "dipole_e_Å": -0.03}, {"state": "the arriving gas", "is": "a molecule of HF", "lengths_Å": {"F137–H138": 0.92}, "stiff_vibrations_per_cm": [4055], "bonded_neighbours_Å": {"F137": "H138 0.92", "H138": "F137 0.92"}, "bader_charges_e": {"F137": -0.77, "H138": 0.77}, "homo_lumo_gap_eV": {"r²SCAN+rVV10": 9.72, "HSE06-D3(BJ)": 10.73}}, {"state": "the adsorbed complex", "is": "a minimum off the path, the lowest that was found with the gas whole, which may lie at another site", "energy_eV": -1.39, "lengths_Å": {"F137–H138": 1.04, "F137–Ga125": 1.96, "H138–F134": 1.29}, "stiff_vibrations_per_cm": [2088], "bonded_neighbours_Å": {"Ga125": "O102 1.91, O116 1.92, F137 1.96, F131 1.97, F109 1.98, F129 2.04", "F134": "Ga118 1.84", "F137": "H138 1.04, Ga125 1.96", "H138": "F137 1.04"}, "bader_charges_e": {"Ga125": 2.11, "F134": -0.72, "F137": -0.75, "H138": 0.77, "sum over the atoms from the gas": 0.02}, "gap_eV": {"r²SCAN+rVV10": 3.29, "HSE06-D3(BJ)": 4.53}, "dipole_e_Å": 0.08, "other_bonds_since_the_reactants": "Ga125–F137 formed"}, {"state": "the path's start", "is": "a minimum", "energy_eV": -0.88, "lengths_Å": {"F137–H138": 0.96, "Ga117–F137": 2.24, "O115–H138": 3.55}}, {"state": "the saddle", "is": "a saddle", "energy_eV": -0.35, "lengths_Å": {"F137–H138": 1.15, "Ga117–F137": 1.96, "O115–H138": 1.25}, "imaginary_wavenumber_per_cm": 560, "stiff_vibrations_per_cm": [1746], "bonded_neighbours_Å": {"O115": "H138 1.25, Ga126 1.92, Ga100 2.01, Ga117 2.03", "Ga117": "F133 1.77, F121 1.94, F137 1.96, O89 1.90, O115 2.03, O108 2.13", "F137": "H138 1.15, Ga117 1.96", "H138": "F137 1.15, O115 1.25"}, "bader_charges_e": {"O115": -1.29, "Ga117": 2.08, "F137": -0.73, "H138": 0.68, "sum over the atoms from the gas": -0.05}, "gap_eV": {"r²SCAN+rVV10": 3.26, "HSE06-D3(BJ)": 4.51}, "dipole_e_Å": -0.06}, {"state": "the path's end", "is": "a minimum", "energy_eV": -0.6, "lengths_Å": {"F137–H138": 1.94, "Ga117–F137": 1.8, "O115–H138": 0.98}, "stiff_vibrations_per_cm": [3486], "bonded_neighbours_Å": {"O115": "H138 0.98, Ga126 1.97, Ga117 2.10, Ga100 2.11", "Ga117": "F133 1.78, F137 1.80, F121 1.95, O89 1.93, O115 2.10, O108 2.26", "F137": "Ga117 1.80", "H138": "O115 0.98"}, "bader_charges_e": {"O115": -1.3, "Ga117": 2.07, "F137": -0.73, "H138": 0.68, "sum over the atoms from the gas": -0.06}, "gap_eV": {"r²SCAN+rVV10": 3.23, "HSE06-D3(BJ)": 4.48}, "dipole_e_Å": -0.09}]}, "structures": {"about": "Positions in Å of the reacting groups and the atoms that hold them, with the vacuum along +z. The minima and saddles are r²SCAN+rVV10's. The slab is periodic in its plane, so two bonded atoms may be printed a cell apart.", "the path's start": "O89 4.50 7.72 13.46; Ga100 7.21 9.95 13.56; O108 7.06 7.95 13.51; O115 5.81 9.75 14.87; Ga117 5.64 7.88 15.02; F121 5.92 5.92 14.95; Ga126 4.41 10.91 15.25; F133 4.57 7.81 16.41; F137 7.43 7.83 16.36; H138 8.39 7.78 16.30", "the saddle": "O89 4.49 7.74 13.41; Ga100 7.23 9.92 13.54; O108 7.04 7.94 13.52; O115 5.83 9.77 14.98; Ga117 5.52 7.76 15.00; F121 5.88 5.86 14.95; Ga126 4.37 10.97 15.28; F133 4.18 7.79 16.17; F137 6.88 8.26 16.33; H138 6.50 9.26 15.91", "the path's end": "O89 4.54 7.74 13.48; Ga100 7.27 9.90 13.52; O108 7.07 7.96 13.47; O115 5.79 9.78 15.01; Ga117 5.55 7.70 15.12; F121 5.82 5.78 14.95; Ga126 4.30 11.03 15.29; F133 4.11 7.83 16.17; F137 6.95 7.92 16.22; H138 6.32 9.72 15.83"}, "notes_on_the_results": {"doubts": ["The path's start lies 0.51 eV above the adsorbed complex. No path up to it was converged, so a higher saddle may lie there."]}, "run_times": ["search for the step's paths with the learned potential PET-MAD and D3(BJ) (138 atoms): 1,466 s on 16 vCPUs (AMD EPYC).", "starts for a second search with the learned potential PET-MAD and D3(BJ) (138 atoms): 413 s on 8 vCPUs (AMD EPYC).", "searches for saddles and their ends with a learned potential, and not DFT (138 atoms): 26 s on one shared H100.", "single points on a second search's paths with the learned potential PET-MAD and D3(BJ) (138 atoms): 95 s on 4 vCPUs (AMD EPYC).", "r²SCAN+rVV10 relaxation in VASP, with the learned potential PET-MAD choosing the steps, 4 runs (136 to 138 atoms): 655 to 2,207 s each on 32 vCPUs (AMD EPYC, Intel Xeon).", "r²SCAN+rVV10 single point in VASP, after a rough start in RPBE, 7 runs (136 to 138 atoms): 535 to 842 s each on 32 vCPUs (AMD EPYC, Intel Xeon).", "r²SCAN+rVV10 relaxation of a molecule in VASP, with the learned potential PET-MAD choosing the steps (2 atoms): 112 s on 8 vCPUs (AMD EPYC).", "r²SCAN+rVV10 single point of a molecule in VASP, after a rough start in RPBE (2 atoms): 94 s on 8 vCPUs (AMD EPYC).", "r²SCAN+rVV10 search for saddles and their ends in VASP, with the learned potential PET-MAD choosing the steps (138 atoms): 10,494 s on 32 vCPUs (AMD EPYC).", "search for the lowest product with the learned potential PET-MAD and D3(BJ) (138 atoms): 377 s on 16 vCPUs (AMD EPYC).", "rev-vdW-DF2 single point in VASP, after a rough start in RPBE, 5 runs (136 to 138 atoms): 576 to 1,137 s each on 16 vCPUs (AMD EPYC, Intel Xeon).", "RPBE single point in VASP, after a rough start in RPBE, 5 runs (136 to 138 atoms): 503 to 687 s each on 16 vCPUs (AMD EPYC, Intel Xeon).", "HSE06-D3(BJ) single point in VASP, after a rough start in RPBE, 5 runs (136 to 138 atoms): 1,128 to 2,268 s each on 32 vCPUs (AMD EPYC, Intel Xeon).", "rev-vdW-DF2 single point of a molecule in VASP, after a rough start in RPBE (2 atoms): 34 s on 8 vCPUs (AMD EPYC).", "RPBE single point of a molecule in VASP, after a rough start in RPBE (2 atoms): 20 s on 8 vCPUs (AMD EPYC).", "HSE06-D3(BJ) single point of a molecule in VASP, after a rough start in RPBE (2 atoms): 30 s on 8 vCPUs (AMD EPYC).", "r²SCAN+rVV10 force constants by finite differences in VASP, 4 runs (136 to 138 atoms): 9,456 to 14,384 s each on 32 vCPUs (AMD EPYC, Intel Xeon).", "r²SCAN+rVV10 force constants by finite differences in VASP (2 atoms): 263 s on 8 vCPUs (AMD EPYC)."]}